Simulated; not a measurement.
{"formula": "KNa2InCl6", "space_group": "R3", "property": "refractive index and optical absorption", "method": {"name": "r²SCAN+rVV10 by independent particles, moved to HSE06's gap, without excitons, local fields, phonons or spin–orbit coupling", "program": "dft", "known_error": "In our tests on 54 crystals with direct gaps over 1.2 eV, it missed the refractive index measured below the gap by 3% on average, while Abbe numbers were about a quarter too high, and absorption near the edge was often only half the measured."}, "notes": ["The onsets rest on HSE06's gap, which is too narrow in such halides, and leave out excitons, which lower a real edge and so take back part of that error. In our tests on five, that gap lay from 1.5 eV under the measured edge of absorption to 0.3 above it.", "The remaining notes are on the crystal's structure and ground state.", "The gap of a halide in r²SCAN+rVV10 is typically 25 to 35% too narrow, by our tests."], "values": {"refractive_index_at_long_wavelengths": 1.65, "electronic_permittivity": 2.73, "refractive_index_at_589_nm": 1.68, "birefringence_at_long_wavelengths": 0.0, "birefringence_at_589_nm": 0.0, "abbe_number": 40, "onset_of_direct_absorption_at_1_per_μm_eV": 5.32, "onset_above_band_gap_eV": 0.06, "onset_of_direct_absorption_at_10_per_μm_eV": 5.58, "direct_absorption_at_589_nm_per_μm": 0, "efficiency_of_an_ideal_solar_cell_0.5_μm_thick_by_direct_absorption_percent": 0.0}, "structure": {"cell": {"a": 6.955, "c": 18.922}, "sites": [["K", "3a", 0, 0, 0], ["Na", "3a", 0, 0, 0.1956], ["Na", "3a", 0, 0, 0.7109], ["In", "3a", 0, 0, 0.5172], ["Cl", "9b", 0.0315, 0.3554, 0.1118], ["Cl", "9b", 0.0702, 0.7063, 0.2681]], "relaxed_in": "r²SCAN+rVV10", "starting_structure": "a calculated one from the Alexandria database"}, "ground_state": {"method": "r²SCAN+rVV10", "program": "dft", "energy_above_hull_meV_per_atom": 29, "magnetic_order": "none"}, "notes_on_the_results": {"notes": ["Every transition is moved up by 0.82 eV, which makes the least direct gap 5.31 eV, as in HSE06. The band gap in HSE06 is 5.25 eV, and without phonons nothing is absorbed between the two.", "The transition across r²SCAN+rVV10's least direct gap, at Γ, is allowed: its Kane energy 2|p|²/m is 2.59 eV, as a mean over polarisations (1.7 across c and 4.3 along c). That is summed over the 3 transitions within about 0.03 eV of the lowest.", "Up to 12 eV, the mean ε₂, smoothed by 0.1 eV, has peaks of 1.2 at 5.9 eV, 5.2 at 7.8 eV and 4.8 at 9.5 eV."]}, "run_times": {"this_property": ["HSE06 single point with band energies (10 atoms, 25 k-points, bands at 4 k-points): 22 s on 16 vCPUs (Intel Xeon).", "r²SCAN+rVV10 single point with independent-particle optics (10 atoms, 4×4×4 k-mesh, 89 bands, k·p interpolation between the k-points): 40 s on 4 vCPUs (Intel Xeon).", "r²SCAN+rVV10 single point with independent-particle optics (10 atoms, 4×4×4 k-mesh, 1 k-point for the optics, 24 empty bands): 43 s on 4 vCPUs (Intel Xeon).", "Together these used 11 vCPU-minutes."]}}